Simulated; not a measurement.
{"formula": "Mn3Ir5", "space_group": "Cmmm", "property": "magnetic ground state among collinear orders", "method": {"name": "r²SCAN", "program": "dft", "known_error": "On metals of V to Ni other than oxides and halides in our tests, it told rightly whether a magnet has a net moment or is an antiferromagnet in 82 of 96, made strong magnets' net moments 14% too large on average, and gave moments to 13 of 22 that have no magnetic order. Its competing phases and elements may have used one too. Put on one zero, their energies agreed within 0.13 meV per atom in nine of ten, but about one magnetic run in fifty ended in another state."}, "notes": ["The moments are spins alone, and a site's is that within a sphere whose radius is about 0.4 of its atom's shortest bond.", "A label such as Mn1 counts that element's sites, in the structure's order.", "The values with spin–orbit coupling rest on a further run, with no atom moved and the spins started along c. All the others leave it out.", "The polarisation is averaged over about 0.1 eV.", "Moments that are too large can reverse the polarisation's sign, as they do in iron.", "In our tests r²SCAN made most magnetic metals' net moments too large, a few by over half. A weak moment can be several times too large, and even a large one may not be real.", "r²SCAN's large moments on Mn made several metals' volumes over 5% too large in our tests."], "caution": "Some of these results are doubtful; see the notes after them.", "values": {"magnetic_order": "ferrimagnetic", "kind_of_order_is_decided_in_this_method": true, "net_moment_μB_per_formula_unit": 2.05, "magnetisation_T": 0.22, "site_moments_μB": {"Mn1": -3.51, "Mn2": 3.34, "Ir1": -0.22, "Ir2": -0.2, "Ir3": -0.15}, "spin_polarisation_at_fermi_level_percent": 49, "with_spin_orbit": {"sizes_of_spin_moments_μB": {"Mn": {"from": 3.34, "to": 3.5}, "Ir": 0.17}, "net_spin_moment_μB_per_formula_unit": 2.16}, "without_it_on_the_same_k_points": {"sizes_of_spin_moments_μB": {"Mn": {"from": 3.34, "to": 3.51}, "Ir": 0.18}, "net_spin_moment_μB_per_formula_unit": 2.12}, "list_of_orders": [{"order": "the ground state's order (spins opposed in all of the Mn1–Mn2 pairs at 2.84 Å and none of the Mn2–Mn2 pairs at 3.67 Å)", "energy_meV_per_magnetic_atom": -176}, {"order": "spins opposed in half of the Mn1–Mn2 pairs at 2.84 Å and none of the Mn2–Mn2 pairs at 3.67 Å", "energy_meV_per_magnetic_atom": -117}, {"order": "spins opposed in all of the Mn1–Mn2 pairs at 2.84 Å and 2/3 of the Mn2–Mn2 pairs at 3.67 Å", "energy_meV_per_magnetic_atom": -110}, {"order": "parallel spins", "energy_meV_per_magnetic_atom": 0}]}, "structure": {"cell": {"a": 7.438, "b": 7.696, "c": 3.849}, "sites": [["Mn", "2a", 0, 0, 0], ["Mn", "4j", 0, 0.2565, 0.5], ["Ir", "2b", 0.5, 0, 0], ["Ir", "4e", 0.25, 0.25, 0], ["Ir", "4h", 0.2467, 0, 0.5]], "relaxed_in": "r²SCAN", "starting_structure": "a calculated one from the Alexandria database"}, "ground_state": {"method": "r²SCAN", "program": "dft", "energy_above_hull_meV_per_atom": 37}, "notes_on_the_results": {"notes": ["By their coarse meshes of k-points, the list's energies can be several meV off.", "Spins are opposed in all of the Mn1–Mn2 pairs at 2.76 Å and in none of the Mn2–Mn2 pairs at 3.72 Å.", "This is the lowest state found from 13 collinear starts. The list's distances and energies, per Mn, are from rougher runs with fewer k-points, on the structure relaxed from parallel spins. With the two compared states relaxed and with the full k-points, this state lies 200 meV per Mn below parallel spins. The list leaves out further states, from −78 up."]}}